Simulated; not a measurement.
{"formula": "Tl4Ni7(PO4)6", "space_group": "Cm", "property": "magnetic ordering temperature, exchange couplings and magnons", "method": {"name": "r²SCAN+U (U = 2.4 eV on Ni) fit to collinear orders' energies, with a classical Monte Carlo", "program": "The DFT code and UppASD 6.0.2", "known_error": "On oxides and fluorides with a U it was mostly too low, and came within a quarter of the measured ordering temperature for 7 of 9 in our first test but only 1 of 11 in a second, where it gave 0.1 to 2 times the measured one, and it was far too high for a ferromagnetic iodide."}, "notes": ["These values belong to the calculated collinear order, which may well not be the real one, and another order would have others.", "The couplings are from the energies of collinear orders, with the relaxed crystal held. 68 runs were made, in cells of up to 82 atoms. The k-meshes have 12 to 24 points.", "The model leaves out anisotropy, which can hold a collinear order against a small gain.", "The Curie–Weiss temperature is much rougher than an ordering temperature, and can have the wrong sign where couplings compete.", "A coupling's neighbours are the number of such pairs that an atom of its first site has, on average.", "With the same couplings, quantum spins S would have mean-field and Curie–Weiss temperatures (S + 1)/S times as large as these classical ones.", "With a U the couplings and magnons may still be too strong. Classical spins order too low, which can hide that in the temperature.", "An element's sites are numbered as they come in the structure.", "The values leave out spin–orbit coupling.", "The remaining notes are on the crystal's structure and ground state.", "In our tests on oxides of divalent Mn or Ni, the gap in r²SCAN with a U was mostly too narrow, by up to 1.8 eV.", "With spin–orbit coupling a gap in r²SCAN+U is usually too narrow, so it needn't be nearer the real one than the gap without.", "r²SCAN+U can choose the wrong magnetic order, or give one to a crystal that really has none."], "caution": "Some of these results are doubtful; see the notes after them.", "values": {"neel_temperature_K": null, "mean_field_temperature_K": null, "curie_weiss_temperature_K": -9.4, "model_keeps_the_order": false, "magnon_bandwidth_meV": null, "mean_spins_with_what_they_induce_μB": {"Ni1": 2.0, "Ni2": 2.0, "Ni3": 2.0, "Ni4": 2.0}, "chief_couplings": [{"pair": "Ni2–Ni4", "distance_Å": 3.08, "neighbours": 1, "spins": "parallel", "J_meV": 1.64}, {"pair": "Ni2–Ni4", "distance_Å": 4.82, "neighbours": 1, "spins": "half opposed", "J_meV": -0.05}, {"pair": "Ni2–Ni4", "distance_Å": 4.94, "neighbours": 1, "spins": "half opposed", "J_meV": -0.01}, {"pair": "Ni2–Ni4", "distance_Å": 5.24, "neighbours": 1, "spins": "opposed", "J_meV": 0.14}, {"pair": "Ni3–Ni3", "distance_Å": 3.44, "neighbours": 1, "spins": "opposed", "J_meV": -1.95}, {"pair": "Ni3–Ni4", "distance_Å": 3.54, "neighbours": 1, "spins": "parallel", "J_meV": 0.86}, {"pair": "Ni3–Ni4", "distance_Å": 3.65, "neighbours": 1, "spins": "half opposed", "J_meV": 0.31}, {"pair": "Ni3–Ni4", "distance_Å": 5.72, "neighbours": 1, "spins": "half opposed", "J_meV": 0.15}, {"pair": "Ni3–Ni4", "distance_Å": 6.0, "neighbours": 1, "spins": "opposed", "J_meV": 0.05}, {"pair": "Ni2–Ni3", "distance_Å": 3.61, "neighbours": 1, "spins": "parallel", "J_meV": 0.16}, {"pair": "Ni2–Ni3", "distance_Å": 3.65, "neighbours": 1, "spins": "half opposed", "J_meV": 0.06}, {"pair": "Ni2–Ni3", "distance_Å": 5.63, "neighbours": 1, "spins": "opposed", "J_meV": 0.16}, {"pair": "Ni2–Ni3", "distance_Å": 6.0, "neighbours": 1, "spins": "half opposed", "J_meV": 0.05}, {"pair": "Ni1–Ni2", "distance_Å": 3.64, "neighbours": 2, "spins": "half opposed", "J_meV": -0.31}, {"pair": "Ni1–Ni2", "distance_Å": 5.61, "neighbours": 2, "spins": "opposed", "J_meV": 0.09}, {"pair": "Ni1–Ni4", "distance_Å": 3.69, "neighbours": 2, "spins": "opposed", "J_meV": -1.09}, {"pair": "Ni1–Ni4", "distance_Å": 5.59, "neighbours": 2, "spins": "half opposed", "J_meV": 0.09}, {"pair": "Ni2–Ni2", "distance_Å": 5.43, "neighbours": 1, "spins": "opposed", "J_meV": -0.58}, {"pair": "Ni2–Ni2", "distance_Å": 5.64, "neighbours": 2, "spins": "half opposed", "J_meV": -0.62}, {"pair": "Ni2–Ni2", "distance_Å": 6.7, "neighbours": 2, "spins": "opposed", "J_meV": -0.76}, {"pair": "Ni1–Ni3", "distance_Å": 5.44, "neighbours": 2, "spins": "opposed", "J_meV": -1.33}, {"pair": "Ni1–Ni3", "distance_Å": 5.62, "neighbours": 2, "spins": "half opposed", "J_meV": -0.56}, {"pair": "Ni1–Ni3", "distance_Å": 5.66, "neighbours": 2, "spins": "half opposed", "J_meV": -0.44}, {"pair": "Ni4–Ni4", "distance_Å": 5.59, "neighbours": 2, "spins": "half opposed", "J_meV": -0.46}, {"pair": "Ni4–Ni4", "distance_Å": 5.63, "neighbours": 1, "spins": "parallel", "J_meV": -0.54}, {"pair": "Ni4–Ni4", "distance_Å": 6.7, "neighbours": 2, "spins": "opposed", "J_meV": -0.86}]}, "structure": {"cell": {"a": 10.744, "b": 14.313, "c": 6.699, "beta": 103.48}, "sites": [["Tl", "2a", 0, 0, 0], ["Tl", "2a", 0.3855, 0, 0.0252], ["Tl", "4b", 0.1794, 0.3856, 0.9708], ["Ni", "2a", 0.3015, 0, 0.5042], ["Ni", "4b", 0.1275, 0.1897, 0.6783], ["Ni", "4b", 0.298, 0.3797, 0.4945], ["Ni", "4b", 0.4666, 0.1965, 0.3186], ["P", "2a", 0.6009, 0, 0.4962], ["P", "2a", 0.9956, 0, 0.4927], ["P", "4b", 0.209, 0.1924, 0.23], ["P", "4b", 0.3841, 0.2004, 0.7706], ["O", "2a", 0.1105, 0, 0.4008], ["O", "2a", 0.4946, 0, 0.6082], ["O", "2a", 0.7382, 0, 0.6413], ["O", "2a", 0.8646, 0, 0.3329], ["O", "4b", 0.1015, 0.4094, 0.3664], ["O", "4b", 0.1068, 0.2032, 0.357], ["O", "4b", 0.1494, 0.1831, 0.0022], ["O", "4b", 0.2875, 0.2841, 0.7182], ["O", "4b", 0.295, 0.1141, 0.7026], ["O", "4b", 0.3024, 0.2797, 0.2778], ["O", "4b", 0.3039, 0.1102, 0.3018], ["O", "4b", 0.4469, 0.1924, 0.9975], ["O", "4b", 0.4868, 0.21, 0.6428], ["O", "4b", 0.4905, 0.4109, 0.6248]], "relaxed_in": "r²SCAN+U (U = 2.4 eV on Ni)", "starting_structure": "a measured one from the Crystallography Open Database"}, "ground_state": {"method": "r²SCAN+U", "program": "dft", "energy_above_hull_meV_per_atom": 5, "magnetic_order": "antiferromagnetic"}, "notes_on_the_results": {"notes": ["They are fitted to E = −Σ J e·e over pairs of unit vectors, so a positive J favours parallel spins. There are 38 couplings, out to 7.4 Å, which take in those of longer bonds. Of the couplings, 12 are too small to tell from none, and taken as none. The fit misses the energies by 0.01 meV per spin, where those energies span 4.5 meV per spin.", "All of one atom's couplings add up to: Ni1 +4.67, Ni2 +3.53, Ni3 +4.09, Ni4 +4.59 meV. In such a sum each counts as positive where it favours this order. In the model, parallel spins lie 3.3 meV per spin above this order, with the structure held.", "Cooled in UppASD, the model ends in a spiral or canted state, 0.21 meV per spin below this order. That gain is 9.2% of the cooled state's energy. In that state the Ni4–Ni4 pairs at 5.59 Å that are parallel in this order have a mean cosine of −0.69, and the Ni2–Ni2 pairs at 5.64 Å that are parallel in this order have a mean cosine of −0.85.", "In a classical Monte Carlo (UppASD) the cooled state orders at 11 K, against 19 K in mean field. Since that state isn't the collinear order that was calculated, neither of its temperatures is given as a value.", "The remaining notes are on the crystal's structure and ground state.", "The ground state's band edges weren't searched for again with spin–orbit coupling, so its gap with that may be too wide."]}, "run_times": {"this_property": ["r²SCAN+U single point, 68 runs (spin-polarised): from 24 s (41 atoms, 24 k-points) to 95 s (82 atoms, 12 k-points) on 16 vCPUs, summing to 54 min.", "UppASD, classical Heisenberg Monte Carlo temperature scan with the model's ground state (14 spins and 98 couplings per cell, supercells of some thousands of spins): 90 s on 16 vCPUs (AMD EPYC).", "Together these used 15 vCPU-hours."]}}